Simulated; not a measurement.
{"step": "CH2N(CH2)CH2CH2N* → CH2CH2N(CH2)CH2* + N*", "face": "Ni₂Al₃(10-11)", "about": "Part of a network of reactions for the thermal atomic layer deposition of Ni2Al3 on itself. The slab was cut from the crystal at rev-vdW-DF2's lattice (a = 4.023, c = 4.895 Å), and is 8.5 Å thick, with its lowest 56% of atoms held and Al outermost. In rev-vdW-DF2 it had the lowest surface energy of 27 endings of 9 low-index faces that aren't polar, each in its smallest cell, at chemical potentials midway between those of the film's equilibria with its two neighbouring solids. In rev-vdW-DF2's tests of this slab with Cl, CO and an adatom, a finer k-mesh than the energies' moved an energy of adsorption by up to 0.01 eV (0.9%), a wider cell (where the site was the same) by 0.01 eV (0.9%), and more held layers by 0.04 eV (2.9%), where the percentages are of those energies' mean size.", "method": "Plane-wave PAW DFT in our DFT code. rev-vdW-DF2 made the structures and vibrations, from starts that learned potentials proposed, and r²SCAN+rVV10, optB88-vdW and RPBE are single points on those structures. optB88-vdW is close kin to rev-vdW-DF2, so their agreement shows little, and RPBE has no dispersion, so it binds large fragments too weakly. A star marks what is adsorbed. Each fragment is alone in its cell on a clean face, where a film that grows is crowded and rough. Energies are electronic, with no zero-point energy unless they say so. The slab is Al60Ni30, with its lowest 50 atoms held, in a cell of 1.21 nm² by 27.5 Å, with a dipole correction. Its k-mesh is 2×2 shifted for structures and 3×3 for energies, which are extrapolated from a Gaussian smearing of 0.2 eV. Each energy had a search for lower electronic states. rev-vdW-DF2's also tested for a magnet, and the other methods have spin only where it found one. Wavenumbers are with the slab held still, so by the reduced mass the stretch of a bond to one of its atoms is too low, by up to about half where that atom is much the lighter. Reactants and products are each at their lowest found, and apart, from runs that aren't among those timed here. Atoms count as bonded within 1.22 times the sum of their covalent radii plus 0.1 Å, and hollows of different stacking aren't told apart.", "search": "The learned potential PET-MAD began 18 scans and 40 guesses with the bonds half made, and refined the lowest, which it also tried at 24 other places. Another learned potential climbed from 32 copies of the lowest tops. DFT tried 3 of the lowest paths, and a lower one may exist. Moves between sites and conformers are taken to be faster than the step. One calculator jumped between all these structures, which is the likely cause of any warning on its trajectory's energy.", "known_errors": ["Against 15 barriers of small molecules on Ru, Rh, Ir and NiAl, derived from measurements (three are those of functionals that match molecular beams, one of them RPBE), the mean absolute error was 0.41 eV (46% of the mean size) in rev-vdW-DF2, 0.50 (55%) in r²SCAN+rVV10, 0.35 (39%) in optB88-vdW and 0.16 (18%) in RPBE. On average rev-vdW-DF2 put the 7 from the gas 0.56 eV (77%) too low, the 5 splittings on the surface 0.29 eV (31%) too low and the 3 recombinations 0.28 eV (22%) too high. In rev-vdW-DF2, 29 differences between them of over 0.2 eV (0.87 on average) were 58% off, and 86% had the right sign. So rev-vdW-DF2 missed our pass mark (0.2 eV and 25%, with differences under 50% off and 85% right in sign). RPBE met it. Trends between faces are barely tested. No measured case had a halogen, a precursor or a large ligand, or was on Mo or a silicide.", "A random 162 steps were searched again on PET-MAD alone, about three times as hard and from another seed. In rev-vdW-DF2 its top was over 0.1 eV lower (about 14% of a typical barrier) in 24, and that much higher in 11. Only 10 of the lower ones were converged saddles that lead to the products, and those were at most 0.5 eV lower.", "As a test of the program alone, VASP made r²SCAN+rVV10 single points on the same structures for 1099 steps of smaller fragments without spin. Its barriers differed from our DFT code's by a mean 0.004 eV (0.6% of their mean size), and by at most 0.03."], "outcome": "The top is a saddle that was converged on DFT's forces, with a negative curvature along its mode. DFT relaxations from its two sides gave the structures before and after it. Those could stop at 0.05 eV/Å, so either may be a shelf and no true minimum.", "top_above_the_reactants_eV": {"rev-vdW-DF2": 1.35, "r²SCAN+rVV10": 1.25, "optB88-vdW": 1.27, "RPBE": 1.29, "range": "0.10 eV, 8% of their mean size (0.10 eV without RPBE)"}, "reaction_energy_eV": {"rev-vdW-DF2": -0.74, "r²SCAN+rVV10": -0.85, "optB88-vdW": -0.83, "RPBE": -0.81, "range": "0.11 eV, 14% of their mean size (0.11 eV without RPBE)", "signs": "agree"}, "rates": {"about": "By transition-state theory, at kT/h over the highest in free energy of the top and the two sides, with no tunnelling, diffusion or count of equivalent paths. Where two fragments meet, a constant is per site, and is to be multiplied by both coverages. The adsorbate's atoms vibrate harmonically on a rigid slab, with imaginary modes and those under 50 cm⁻¹ raised to that, which understates the entropy of what is loosely bound.", "°C": [200, 300, 400], "forward": {"rev-vdW-DF2_zero_point_change_to_the_top_eV": -0.12, "rev-vdW-DF2_prefactor_over_the_top_at_300_°C_per_s": "1.8e+13", "log10_rate_constant_per_s": {"rev-vdW-DF2": [0.1, 2.5, 4.1], "r²SCAN+rVV10": [1.1, 3.3, 4.9], "optB88-vdW": [0.9, 3.1, 4.7], "RPBE": [0.7, 3.0, 4.6], "range": [1.0, 0.8, 0.8], "range_without_RPBE": [1.0, 0.8, 0.8]}}, "backward": {"rev-vdW-DF2_zero_point_change_to_the_top_eV": -0.06, "rev-vdW-DF2_prefactor_over_the_top_at_300_°C_per_s": "1.9e+13", "log10_rate_constant_per_s": {"rev-vdW-DF2": [-8.4, -4.6, -1.9], "r²SCAN+rVV10": [-8.5, -4.7, -1.9], "optB88-vdW": [-8.5, -4.7, -1.9], "RPBE": [-8.6, -4.7, -2.0], "range": [0.2, 0.1, 0.1], "range_without_RPBE": [0.1, 0.1, 0.0]}}}, "in_rev-vdW-DF2": {"apart": {"CH2N(CH2)CH2CH2N*": "C to 1 Al (×2); N to 1 Al; N to 4 Al", "CH2CH2N(CH2)CH2*": "C to 1 Al (×3); N to 1 Al", "N*": "N to 4 Al"}, "along_the_path": {"before": {"eV_against_the_top_on_the_structures_mesh": -1.34, "parting_C11–N14_Å": 1.5, "bonded": "C to 1 Al (×2); N to 1 Al; N to 4 Al"}, "top": {"eV_against_the_top_on_the_structures_mesh": 0.0, "parting_C11–N14_Å": 2.29, "bonded": "C to 1 Al (×2); N to 1 Al; N to 4 Al"}, "after": {"eV_against_the_top_on_the_structures_mesh": -1.47, "parting_C11–N14_Å": 2.89, "bonded": "C to 1 Al (×3); N to 1 Al; N to 4 Al"}}, "at_the_top": {"bonds_to_the_slab_Å": {"C1–Al(s)": [2.07], "N4–Al(s)": [2.03], "C5–Al(s)": [2.05], "N14–Al(s)": [1.93, 1.99, 2.01, 2.02]}, "own_bonds_Å": {"C1–N4": 1.52, "N4–C5": 1.52, "N4–C8": 1.5, "C8–C11": 1.48}, "bader_charge_e": -3.75, "bader_charges_e": {"C1": -0.34, "N4": -1.1, "C5": -0.35, "C8": 0.3, "C11": -0.04, "N14": -2.24}, "work_function_eV": {"clean": 3.87, "with_it": 3.45}, "moment_of_the_cell_μB": 0.59, "largest_move_of_a_slab_atom_Å": 0.32, "wavenumbers_cm-1": "420i 97 141 150 207 273 318 352 408 434 453 511 517 544 580 587 616 729 740 873 910 938 1034 1095 1118 1138 1171 1217 1241 1324 1386 1406 1408 1422 2842 2911 2918 2943 2968 2972 3019 3131", "structure_Å": "C1 0.00 0.00 2.10; H2 0.29 0.76 2.84; H3 0.28 -0.98 2.51; N4 -1.51 0.02 1.97; C5 -2.06 1.44 2.06; H6 -1.39 2.03 2.69; H7 -3.03 1.38 2.58; C8 -2.18 -0.85 3.01; H9 -1.79 -0.53 4.00; H10 -3.25 -0.61 2.99; C11 -2.01 -2.30 2.77; H12 -1.01 -2.72 2.64; H13 -2.75 -2.98 3.21; N14 -2.85 -2.37 0.65; Al(s) 0.90 0.16 0.24; Al(s) -1.88 -0.68 0.11; Al(s) -2.39 2.20 0.18; Al(s) -4.44 -1.36 -0.06; Al(s) -1.24 -3.26 -0.10; Al(s) -3.78 -3.91 -0.05"}}, "run_times": ["a search for a fragment's poses with the learned potential PET-MAD (104 atoms): 680 s on 16 vCPUs (AMD EPYC).", "a search for a step's saddles with the learned potential PET-MAD (104 atoms): 1,594 s on 16 vCPUs (Intel Xeon).", "rev-vdW-DF2 search for a saddle and its ends in our DFT code, with the learned potential PET-MAD choosing the steps, 3 runs (104 atoms): 401 to 1,843 s each on 16 vCPUs (AMD EPYC, Intel Xeon).", "rev-vdW-DF2 relaxation of a slab in our DFT code (90 atoms): 31 s on 16 vCPUs (AMD EPYC).", "rev-vdW-DF2 single point on a slab in our DFT code, with a search for lower electronic states, 3 runs (90 to 104 atoms): 22 to 587 s each on 16 vCPUs (AMD EPYC, Intel Xeon).", "r²SCAN+rVV10 single point on a slab in our DFT code, with a search for lower electronic states (90 atoms): 209 s on 16 vCPUs (Intel Xeon).", "optB88-vdW single point on a slab in our DFT code, with a search for lower electronic states (90 atoms): 123 s on 16 vCPUs (Intel Xeon).", "RPBE single point on a slab in our DFT code, with a search for lower electronic states (90 atoms): 205 s on 16 vCPUs (Intel Xeon).", "searches for saddles and their ends with a learned potential, and not DFT (104 atoms): 14 s on one shared H100.", "r²SCAN+rVV10 single point on a slab in our DFT code, with a search for lower electronic states, 2 runs (104 atoms): 291 to 1,083 s each on 32 vCPUs (AMD EPYC, Intel Xeon).", "optB88-vdW single point on a slab in our DFT code, with a search for lower electronic states, 2 runs (104 atoms): 148 to 296 s each on 32 vCPUs (AMD EPYC, Intel Xeon).", "RPBE single point on a slab in our DFT code, with a search for lower electronic states, 2 runs (104 atoms): 87 to 310 s each on 32 vCPUs (AMD EPYC, Intel Xeon).", "rev-vdW-DF2 force constants of an adsorbate by finite differences in our DFT code, 6 runs (104 atoms): 532 to 1,482 s each on 16 vCPUs (AMD EPYC, Intel Xeon).", "rev-vdW-DF2 single point on a slab in our DFT code, with a search for lower electronic states (104 atoms): 370 s on 32 vCPUs (AMD EPYC)."]}